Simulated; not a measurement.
{"series": "XPS lines: N, at the vacancy that O79 leaves in a stack of amorphous Al₂O₃ on amorphous InGa₃Zn₂O₈, and in stacks made from the same glass, by the channel's share of In among In and Ga", "what_changes": "the channel's share of In among In and Ga, and with it the glass's own bonds and built-in field, as it rearranged when its cations were replaced. So a change between members is partly an accident of this small cell, and needn't have the sign of the mean over a film. The atom with the hole differs too, as each member says", "about": "These values are gathered from the members' own records, and the series may have further members that aren't given here. A pair of members is compared in the methods that have both. The methods disagree on it if two put it in opposite orders, each by more than any stated margin, and it's otherwise too close to tell if one is within that margin. Signs are counted likewise. A percentage is null where the mean size is within the margin. Agreement between methods doesn't show that they're right.", "quantities": [{"quantity": "the change that the defect makes in an atom's Al 2p binding energy, in eV, with the defect in charge 0", "methods_and_checks": [{"for": ["25%: a vacancy of O, with N (built at O79), 5.2 Å into the amorphous Al₂O₃ from interface 1: Al154, bonded to the added N, with bonds to four O and one N"], "about": "XPS binding energies by ΔSCF in VASP 6.6.1, with plane waves to 420 eV and PAW potentials, in the screened hybrid HSE06, the meta-GGA r²SCAN and the GGA PBEsol, each self-consistent. A binding energy is the total energy with one core electron taken from one atom, less the ground state's, with the atoms held. The valence electrons relax about the hole. The hole is spherical and has no spin, and the other core electrons are frozen, so there are no multiplets, spin–orbit splittings, satellites or widths. The structures were relaxed beforehand in our DFT code's HSE06. The runs have the one k-point (¼, ¼, ¼). The electron leaves the cell, and the hole's periodic images are removed by this study's own solution of Komsa and Pasquarello's model, with the layers' calculated optical permittivities. That leaves a lone hole at its nearest interface, with the thick layer on each side going on for ever, and with any layer of under 8.5 Å between them as it is. No layer has free carriers. The defect has the lowest form that a search found near its site, from starts that were built by rule or proposed by learned potentials. It's named as it was built, and its bonds show what it became. Only a few of the added and near atoms have a hole. Most near ones were picked for a bond to an added atom or for the largest change of their potential in our DFT code, so they aren't typical. Each charge has the spin that a search for lower electronic states found in our DFT code, and keeps it with the hole. Of the charges that stayed at the defect, those given are up to three that HSE06 has lowest as the Fermi level crosses the upper half of the gap of amorphous InGa₃Zn₂O₈, with the one at its top, and the neutral one of a bare O vacancy. None under −4 was tried, and those over +4 only for some impurities and added protons. The defect's own images are removed by that model too, with static permittivities, and its cell is lined up with the clean stack at the far atoms. Each binding energy is calculated as a difference from the same line in a gas, and put on an absolute scale by the measured Al 2p at 79.33 eV in Al(C₅H₇O₂)₃ (as given in Schaaf, Lawrence Berkeley Laboratory preprint LBL-4176, 1975, on an old scale that is probably about 0.2 eV low). A shift uses no measured value. The valence edge of amorphous InGa₃Zn₂O₈ is its bulk's, at the layer's middle in the clean stack, in each functional's own bands, and a crystal's includes spin–orbit coupling. Its distance from this cell's last filled level is our DFT code's, with r²SCAN's for PBEsol. A measurement from the Fermi level is higher by that level's height over the edge. Against measurements, this study's HSE06 values (r²SCAN's at metals) were off on average by 0.32 eV (28.4%) in 55 shifts of atoms at interfaces or defects (with the right sign in 50 of the 51 of 0.3 eV or more), 0.33 eV (12.1%) in 16 shifts between layers (with the right sign in 16 of the 16 of 0.3 eV or more) and 0.42 eV (42% of a typical shift of 1 eV) in 38 lines counted from another element's or from a metal's Fermi level. Our marks are 25% with nine right signs in ten for each of the first two groups, and 0.5 eV for the third. By those, the first misses. Without GeO₂'s values, whose miss led us to change Ge's PAW file, the first group was 0.29 eV (26.6%) off, and the first misses. 49 more measured values have no calculated one. A measured peak's assignment to a bonding is itself often inferred, and some were measured on another shell, as Ga's and Ge's 3d. As a test of the frozen core, HSE06's shifts between gas molecules were set against all-electron ΔSCF in PySCF: Al 2p was, on average over 2 shifts, 0.15 eV (12%) off. Each value is one atom's, in one small model, and atoms of one bonding differ by a few tenths of an eV in a glass. The core is frozen but for the hole."}, {"for": ["75%: a vacancy of O, with N (built at O79), 5.3 Å into the amorphous Al₂O₃ from interface 1: Al174, 2.4 Å from the defect's centre, with bonds to four O"], "about": "XPS binding energies by ΔSCF in VASP 6.6.1, with plane waves to 420 eV and PAW potentials, in the screened hybrid HSE06, the meta-GGA r²SCAN and the GGA PBEsol, each self-consistent. A binding energy is the total energy with one core electron taken from one atom, less the ground state's, with the atoms held. The valence electrons relax about the hole. The hole is spherical and has no spin, and the other core electrons are frozen, so there are no multiplets, spin–orbit splittings, satellites or widths. The structures were relaxed beforehand in our DFT code's HSE06. The runs have the one k-point (¼, ¼, ¼). The electron leaves the cell, and the hole's periodic images are removed by this study's own solution of Komsa and Pasquarello's model, with the layers' calculated optical permittivities. That leaves a lone hole at its nearest interface, with the thick layer on each side going on for ever, and with any layer of under 8.5 Å between them as it is. No layer has free carriers. The defect has the lowest form that a search found near its site, from starts that were built by rule or proposed by learned potentials. It's named as it was built, and its bonds show what it became. Only a few of the added and near atoms have a hole. Most near ones were picked for a bond to an added atom or for the largest change of their potential in our DFT code, so they aren't typical. Each charge has the spin that a search for lower electronic states found in our DFT code, and keeps it with the hole. Of the charges that stayed at the defect, those given are up to three that HSE06 has lowest as the Fermi level crosses the upper half of the gap of amorphous In₃GaZn₂O₈, with the one at its top, and the neutral one of a bare O vacancy. None under −4 was tried, and those over +4 only for some impurities and added protons. The defect's own images are removed by that model too, with static permittivities, and its cell is lined up with the clean stack at the far atoms. Each binding energy is calculated as a difference from the same line in a gas, and put on an absolute scale by the measured Al 2p at 79.33 eV in Al(C₅H₇O₂)₃ (as given in Schaaf, Lawrence Berkeley Laboratory preprint LBL-4176, 1975, on an old scale that is probably about 0.2 eV low). A shift uses no measured value. The valence edge of amorphous In₃GaZn₂O₈ is its bulk's, at the layer's middle in the clean stack, in each functional's own bands, and a crystal's includes spin–orbit coupling. Its distance from this cell's last filled level is our DFT code's, with r²SCAN's for PBEsol. A measurement from the Fermi level is higher by that level's height over the edge. Against measurements, this study's HSE06 values (r²SCAN's at metals) were off on average by 0.32 eV (28.4%) in 55 shifts of atoms at interfaces or defects (with the right sign in 50 of the 51 of 0.3 eV or more), 0.33 eV (12.1%) in 16 shifts between layers (with the right sign in 16 of the 16 of 0.3 eV or more) and 0.42 eV (42% of a typical shift of 1 eV) in 38 lines counted from another element's or from a metal's Fermi level. Our marks are 25% with nine right signs in ten for each of the first two groups, and 0.5 eV for the third. By those, the first misses. Without GeO₂'s values, whose miss led us to change Ge's PAW file, the first group was 0.29 eV (26.6%) off, and the first misses. 49 more measured values have no calculated one. A measured peak's assignment to a bonding is itself often inferred, and some were measured on another shell, as Ga's and Ge's 3d. As a test of the frozen core, HSE06's shifts between gas molecules were set against all-electron ΔSCF in PySCF: Al 2p was, on average over 2 shifts, 0.15 eV (12%) off. Each value is one atom's, in one small model, and atoms of one bonding differ by a few tenths of an eV in a glass. The core is frozen but for the hole."}], "members": [{"member": "25%: a vacancy of O, with N (built at O79), 5.2 Å into the amorphous Al₂O₃ from interface 1: Al154, bonded to the added N, with bonds to four O and one N", "note": "With the defect in charge 0, 5 bonds beyond the defect's own atoms have formed or broken, so the changes include a rearrangement of the stack."}, {"member": "75%: a vacancy of O, with N (built at O79), 5.3 Å into the amorphous Al₂O₃ from interface 1: Al174, 2.4 Å from the defect's centre, with bonds to four O", "HSE06": 0.06}]}, {"quantity": "the change that the defect makes in an atom's O 1s binding energy, in eV, with the defect in charge 0", "methods_and_checks": [{"for": ["25%: a vacancy of O, with N (built at O79), 5.2 Å into the amorphous Al₂O₃ from interface 1: O217, 2.6 Å from the defect's centre, with bonds to three Al"], "about": "XPS binding energies by ΔSCF in VASP 6.6.1, with plane waves to 420 eV and PAW potentials, in the screened hybrid HSE06, the meta-GGA r²SCAN and the GGA PBEsol, each self-consistent. A binding energy is the total energy with one core electron taken from one atom, less the ground state's, with the atoms held. The valence electrons relax about the hole. The hole is spherical and has no spin, and the other core electrons are frozen, so there are no multiplets, spin–orbit splittings, satellites or widths. The structures were relaxed beforehand in our DFT code's HSE06. The runs have the one k-point (¼, ¼, ¼). The electron leaves the cell, and the hole's periodic images are removed by this study's own solution of Komsa and Pasquarello's model, with the layers' calculated optical permittivities. That leaves a lone hole at its nearest interface, with the thick layer on each side going on for ever, and with any layer of under 8.5 Å between them as it is. No layer has free carriers. The defect has the lowest form that a search found near its site, from starts that were built by rule or proposed by learned potentials. It's named as it was built, and its bonds show what it became. Only a few of the added and near atoms have a hole. Most near ones were picked for a bond to an added atom or for the largest change of their potential in our DFT code, so they aren't typical. Each charge has the spin that a search for lower electronic states found in our DFT code, and keeps it with the hole. Of the charges that stayed at the defect, those given are up to three that HSE06 has lowest as the Fermi level crosses the upper half of the gap of amorphous InGa₃Zn₂O₈, with the one at its top, and the neutral one of a bare O vacancy. None under −4 was tried, and those over +4 only for some impurities and added protons. The defect's own images are removed by that model too, with static permittivities, and its cell is lined up with the clean stack at the far atoms. Each binding energy is calculated as a difference from the same line in a gas, and put on an absolute scale by the measured O 1s at 539.9 eV in H₂O (as given in Huang, J. Chem. Theory Comput., 20, 7990, 2024). A shift uses no measured value. The valence edge of amorphous InGa₃Zn₂O₈ is its bulk's, at the layer's middle in the clean stack, in each functional's own bands, and a crystal's includes spin–orbit coupling. Its distance from this cell's last filled level is our DFT code's, with r²SCAN's for PBEsol. A measurement from the Fermi level is higher by that level's height over the edge. Against measurements, this study's HSE06 values (r²SCAN's at metals) were off on average by 0.32 eV (28.4%) in 55 shifts of atoms at interfaces or defects (with the right sign in 50 of the 51 of 0.3 eV or more), 0.33 eV (12.1%) in 16 shifts between layers (with the right sign in 16 of the 16 of 0.3 eV or more) and 0.42 eV (42% of a typical shift of 1 eV) in 38 lines counted from another element's or from a metal's Fermi level. Our marks are 25% with nine right signs in ten for each of the first two groups, and 0.5 eV for the third. By those, the first misses. Without GeO₂'s values, whose miss led us to change Ge's PAW file, the first group was 0.29 eV (26.6%) off, and the first misses. 49 more measured values have no calculated one. A measured peak's assignment to a bonding is itself often inferred, and some were measured on another shell, as Ga's and Ge's 3d. Of the shifts in the first two groups, O's 12 were 0.50 eV (32.1%) off. As a test of the frozen core, HSE06's shifts between gas molecules were set against all-electron ΔSCF in PySCF: O 1s was, on average over 15 shifts, 0.02 eV (1%) off. Each value is one atom's, in one small model, and atoms of one bonding differ by a few tenths of an eV in a glass. The core is frozen but for the hole."}, {"for": ["75%: a vacancy of O, with N (built at O79), 5.3 Å into the amorphous Al₂O₃ from interface 1: O205, 2.8 Å from the defect's centre, with bonds to three Al"], "about": "XPS binding energies by ΔSCF in VASP 6.6.1, with plane waves to 420 eV and PAW potentials, in the screened hybrid HSE06, the meta-GGA r²SCAN and the GGA PBEsol, each self-consistent. A binding energy is the total energy with one core electron taken from one atom, less the ground state's, with the atoms held. The valence electrons relax about the hole. The hole is spherical and has no spin, and the other core electrons are frozen, so there are no multiplets, spin–orbit splittings, satellites or widths. The structures were relaxed beforehand in our DFT code's HSE06. The runs have the one k-point (¼, ¼, ¼). The electron leaves the cell, and the hole's periodic images are removed by this study's own solution of Komsa and Pasquarello's model, with the layers' calculated optical permittivities. That leaves a lone hole at its nearest interface, with the thick layer on each side going on for ever, and with any layer of under 8.5 Å between them as it is. No layer has free carriers. The defect has the lowest form that a search found near its site, from starts that were built by rule or proposed by learned potentials. It's named as it was built, and its bonds show what it became. Only a few of the added and near atoms have a hole. Most near ones were picked for a bond to an added atom or for the largest change of their potential in our DFT code, so they aren't typical. Each charge has the spin that a search for lower electronic states found in our DFT code, and keeps it with the hole. Of the charges that stayed at the defect, those given are up to three that HSE06 has lowest as the Fermi level crosses the upper half of the gap of amorphous In₃GaZn₂O₈, with the one at its top, and the neutral one of a bare O vacancy. None under −4 was tried, and those over +4 only for some impurities and added protons. The defect's own images are removed by that model too, with static permittivities, and its cell is lined up with the clean stack at the far atoms. Each binding energy is calculated as a difference from the same line in a gas, and put on an absolute scale by the measured O 1s at 539.9 eV in H₂O (as given in Huang, J. Chem. Theory Comput., 20, 7990, 2024). A shift uses no measured value. The valence edge of amorphous In₃GaZn₂O₈ is its bulk's, at the layer's middle in the clean stack, in each functional's own bands, and a crystal's includes spin–orbit coupling. Its distance from this cell's last filled level is our DFT code's, with r²SCAN's for PBEsol. A measurement from the Fermi level is higher by that level's height over the edge. Against measurements, this study's HSE06 values (r²SCAN's at metals) were off on average by 0.32 eV (28.4%) in 55 shifts of atoms at interfaces or defects (with the right sign in 50 of the 51 of 0.3 eV or more), 0.33 eV (12.1%) in 16 shifts between layers (with the right sign in 16 of the 16 of 0.3 eV or more) and 0.42 eV (42% of a typical shift of 1 eV) in 38 lines counted from another element's or from a metal's Fermi level. Our marks are 25% with nine right signs in ten for each of the first two groups, and 0.5 eV for the third. By those, the first misses. Without GeO₂'s values, whose miss led us to change Ge's PAW file, the first group was 0.29 eV (26.6%) off, and the first misses. 49 more measured values have no calculated one. A measured peak's assignment to a bonding is itself often inferred, and some were measured on another shell, as Ga's and Ge's 3d. Of the shifts in the first two groups, O's 12 were 0.50 eV (32.1%) off. As a test of the frozen core, HSE06's shifts between gas molecules were set against all-electron ΔSCF in PySCF: O 1s was, on average over 15 shifts, 0.02 eV (1%) off. Each value is one atom's, in one small model, and atoms of one bonding differ by a few tenths of an eV in a glass. The core is frozen but for the hole."}], "members": [{"member": "25%: a vacancy of O, with N (built at O79), 5.2 Å into the amorphous Al₂O₃ from interface 1: O217, 2.6 Å from the defect's centre, with bonds to three Al", "note": "With the defect in charge 0, 5 bonds beyond the defect's own atoms have formed or broken, so the changes include a rearrangement of the stack.", "HSE06": -0.08, "r²SCAN": -0.1}, {"member": "75%: a vacancy of O, with N (built at O79), 5.3 Å into the amorphous Al₂O₃ from interface 1: O205, 2.8 Å from the defect's centre, with bonds to three Al", "HSE06": -0.14, "r²SCAN": -0.16}]}, {"quantity": "the change that the defect makes in an atom's Al 2p binding energy, in eV, with the defect in charge −1", "methods_and_checks": [{"for": ["25%: a vacancy of O, with N (built at O79), 5.4 Å into the amorphous Al₂O₃ from interface 1: Al154, bonded to the added N, with bonds to four O and one N"], "about": "XPS binding energies by ΔSCF in VASP 6.6.1, with plane waves to 420 eV and PAW potentials, in the screened hybrid HSE06, the meta-GGA r²SCAN and the GGA PBEsol, each self-consistent. A binding energy is the total energy with one core electron taken from one atom, less the ground state's, with the atoms held. The valence electrons relax about the hole. The hole is spherical and has no spin, and the other core electrons are frozen, so there are no multiplets, spin–orbit splittings, satellites or widths. The structures were relaxed beforehand in our DFT code's HSE06. The runs have the one k-point (¼, ¼, ¼). The electron leaves the cell, and the hole's periodic images are removed by this study's own solution of Komsa and Pasquarello's model, with the layers' calculated optical permittivities. That leaves a lone hole at its nearest interface, with the thick layer on each side going on for ever, and with any layer of under 8.5 Å between them as it is. No layer has free carriers. The defect has the lowest form that a search found near its site, from starts that were built by rule or proposed by learned potentials. It's named as it was built, and its bonds show what it became. Only a few of the added and near atoms have a hole. Most near ones were picked for a bond to an added atom or for the largest change of their potential in our DFT code, so they aren't typical. Each charge has the spin that a search for lower electronic states found in our DFT code, and keeps it with the hole. Of the charges that stayed at the defect, those given are up to three that HSE06 has lowest as the Fermi level crosses the upper half of the gap of amorphous InGa₃Zn₂O₈, with the one at its top, and the neutral one of a bare O vacancy. None under −4 was tried, and those over +4 only for some impurities and added protons. The defect's own images are removed by that model too, with static permittivities, and its cell is lined up with the clean stack at the far atoms. Each binding energy is calculated as a difference from the same line in a gas, and put on an absolute scale by the measured Al 2p at 79.33 eV in Al(C₅H₇O₂)₃ (as given in Schaaf, Lawrence Berkeley Laboratory preprint LBL-4176, 1975, on an old scale that is probably about 0.2 eV low). A shift uses no measured value. The valence edge of amorphous InGa₃Zn₂O₈ is its bulk's, at the layer's middle in the clean stack, in each functional's own bands, and a crystal's includes spin–orbit coupling. Its distance from this cell's last filled level is our DFT code's, with r²SCAN's for PBEsol. A measurement from the Fermi level is higher by that level's height over the edge. Against measurements, this study's HSE06 values (r²SCAN's at metals) were off on average by 0.32 eV (28.4%) in 55 shifts of atoms at interfaces or defects (with the right sign in 50 of the 51 of 0.3 eV or more), 0.33 eV (12.1%) in 16 shifts between layers (with the right sign in 16 of the 16 of 0.3 eV or more) and 0.42 eV (42% of a typical shift of 1 eV) in 38 lines counted from another element's or from a metal's Fermi level. Our marks are 25% with nine right signs in ten for each of the first two groups, and 0.5 eV for the third. By those, the first misses. Without GeO₂'s values, whose miss led us to change Ge's PAW file, the first group was 0.29 eV (26.6%) off, and the first misses. 49 more measured values have no calculated one. A measured peak's assignment to a bonding is itself often inferred, and some were measured on another shell, as Ga's and Ge's 3d. As a test of the frozen core, HSE06's shifts between gas molecules were set against all-electron ΔSCF in PySCF: Al 2p was, on average over 2 shifts, 0.15 eV (12%) off. Each value is one atom's, in one small model, and atoms of one bonding differ by a few tenths of an eV in a glass. The core is frozen but for the hole."}, {"for": ["75%: a vacancy of O, with N (built at O79), 5.3 Å into the amorphous Al₂O₃ from interface 1: Al174, bonded to the added N, with bonds to four O and one N"], "about": "XPS binding energies by ΔSCF in VASP 6.6.1, with plane waves to 420 eV and PAW potentials, in the screened hybrid HSE06, the meta-GGA r²SCAN and the GGA PBEsol, each self-consistent. A binding energy is the total energy with one core electron taken from one atom, less the ground state's, with the atoms held. The valence electrons relax about the hole. The hole is spherical and has no spin, and the other core electrons are frozen, so there are no multiplets, spin–orbit splittings, satellites or widths. The structures were relaxed beforehand in our DFT code's HSE06. The runs have the one k-point (¼, ¼, ¼). The electron leaves the cell, and the hole's periodic images are removed by this study's own solution of Komsa and Pasquarello's model, with the layers' calculated optical permittivities. That leaves a lone hole at its nearest interface, with the thick layer on each side going on for ever, and with any layer of under 8.5 Å between them as it is. No layer has free carriers. The defect has the lowest form that a search found near its site, from starts that were built by rule or proposed by learned potentials. It's named as it was built, and its bonds show what it became. Only a few of the added and near atoms have a hole. Most near ones were picked for a bond to an added atom or for the largest change of their potential in our DFT code, so they aren't typical. Each charge has the spin that a search for lower electronic states found in our DFT code, and keeps it with the hole. Of the charges that stayed at the defect, those given are up to three that HSE06 has lowest as the Fermi level crosses the upper half of the gap of amorphous In₃GaZn₂O₈, with the one at its top, and the neutral one of a bare O vacancy. None under −4 was tried, and those over +4 only for some impurities and added protons. The defect's own images are removed by that model too, with static permittivities, and its cell is lined up with the clean stack at the far atoms. Each binding energy is calculated as a difference from the same line in a gas, and put on an absolute scale by the measured Al 2p at 79.33 eV in Al(C₅H₇O₂)₃ (as given in Schaaf, Lawrence Berkeley Laboratory preprint LBL-4176, 1975, on an old scale that is probably about 0.2 eV low). A shift uses no measured value. The valence edge of amorphous In₃GaZn₂O₈ is its bulk's, at the layer's middle in the clean stack, in each functional's own bands, and a crystal's includes spin–orbit coupling. Its distance from this cell's last filled level is our DFT code's, with r²SCAN's for PBEsol. A measurement from the Fermi level is higher by that level's height over the edge. Against measurements, this study's HSE06 values (r²SCAN's at metals) were off on average by 0.32 eV (28.4%) in 55 shifts of atoms at interfaces or defects (with the right sign in 50 of the 51 of 0.3 eV or more), 0.33 eV (12.1%) in 16 shifts between layers (with the right sign in 16 of the 16 of 0.3 eV or more) and 0.42 eV (42% of a typical shift of 1 eV) in 38 lines counted from another element's or from a metal's Fermi level. Our marks are 25% with nine right signs in ten for each of the first two groups, and 0.5 eV for the third. By those, the first misses. Without GeO₂'s values, whose miss led us to change Ge's PAW file, the first group was 0.29 eV (26.6%) off, and the first misses. 49 more measured values have no calculated one. A measured peak's assignment to a bonding is itself often inferred, and some were measured on another shell, as Ga's and Ge's 3d. As a test of the frozen core, HSE06's shifts between gas molecules were set against all-electron ΔSCF in PySCF: Al 2p was, on average over 2 shifts, 0.15 eV (12%) off. Each value is one atom's, in one small model, and atoms of one bonding differ by a few tenths of an eV in a glass. The core is frozen but for the hole."}], "members": [{"member": "25%: a vacancy of O, with N (built at O79), 5.4 Å into the amorphous Al₂O₃ from interface 1: Al154, bonded to the added N, with bonds to four O and one N", "note": "With the defect in charge −1, 6 bonds beyond the defect's own atoms have formed or broken, so the changes include a rearrangement of the stack.", "HSE06": -0.54, "r²SCAN": -0.54, "PBEsol": -0.5}, {"member": "75%: a vacancy of O, with N (built at O79), 5.3 Å into the amorphous Al₂O₃ from interface 1: Al174, bonded to the added N, with bonds to four O and one N", "HSE06": -1.02, "r²SCAN": -1.01, "PBEsol": -0.95}], "agreement": {"margin": 0.1, "all methods": {"on_each_member's_sign": {"agree": 2, "disagree": 0}, "on_each_pair's_order": {"agree": 1, "disagree": 0}}, "r²SCAN against HSE06": {"on_each_member's_sign": {"agree": 2, "disagree": 0}, "on_each_pair's_order": {"agree": 1, "disagree": 0}, "mean_difference": 0.005, "mean_absolute_difference_as_percent_of_the_mean_size": 0.6, "mean_absolute_difference_in_changes_between_members_as_percent_of_their_mean_size": 2.1}, "PBEsol against HSE06": {"on_each_member's_sign": {"agree": 2, "disagree": 0}, "on_each_pair's_order": {"agree": 1, "disagree": 0}, "mean_difference": 0.055, "mean_absolute_difference_as_percent_of_the_mean_size": 7.1, "mean_absolute_difference_in_changes_between_members_as_percent_of_their_mean_size": 6.3}}}, {"quantity": "the added atom's N 1s binding energy on a scale that puts the mean O 1s line of the amorphous Al₂O₃ at 531 eV, in eV, with the defect in charge −1", "methods_and_checks": [{"for": ["25%: a vacancy of O, with N (built at O79), 5.4 Å into the amorphous Al₂O₃ from interface 1: N271, added, with bonds to five Al"], "about": "XPS binding energies by ΔSCF in VASP 6.6.1, with plane waves to 420 eV and PAW potentials, in the screened hybrid HSE06, the meta-GGA r²SCAN and the GGA PBEsol, each self-consistent. A binding energy is the total energy with one core electron taken from one atom, less the ground state's, with the atoms held. The valence electrons relax about the hole. The hole is spherical and has no spin, and the other core electrons are frozen, so there are no multiplets, spin–orbit splittings, satellites or widths. The structures were relaxed beforehand in our DFT code's HSE06. The runs have the one k-point (¼, ¼, ¼). The electron leaves the cell, and the hole's periodic images are removed by this study's own solution of Komsa and Pasquarello's model, with the layers' calculated optical permittivities. That leaves a lone hole at its nearest interface, with the thick layer on each side going on for ever, and with any layer of under 8.5 Å between them as it is. No layer has free carriers. The defect has the lowest form that a search found near its site, from starts that were built by rule or proposed by learned potentials. It's named as it was built, and its bonds show what it became. Only a few of the added and near atoms have a hole. Most near ones were picked for a bond to an added atom or for the largest change of their potential in our DFT code, so they aren't typical. Each charge has the spin that a search for lower electronic states found in our DFT code, and keeps it with the hole. Of the charges that stayed at the defect, those given are up to three that HSE06 has lowest as the Fermi level crosses the upper half of the gap of amorphous InGa₃Zn₂O₈, with the one at its top, and the neutral one of a bare O vacancy. None under −4 was tried, and those over +4 only for some impurities and added protons. The defect's own images are removed by that model too, with static permittivities, and its cell is lined up with the clean stack at the far atoms. Each binding energy is calculated as a difference from the same line in a gas, and put on an absolute scale by the measured N 1s at 405.56 eV in NH₃ (as given in Huang, J. Chem. Theory Comput., 20, 7990, 2024). A shift uses no measured value. The valence edge of amorphous InGa₃Zn₂O₈ is its bulk's, at the layer's middle in the clean stack, in each functional's own bands, and a crystal's includes spin–orbit coupling. Its distance from this cell's last filled level is our DFT code's, with r²SCAN's for PBEsol. A measurement from the Fermi level is higher by that level's height over the edge. Against measurements, this study's HSE06 values (r²SCAN's at metals) were off on average by 0.32 eV (28.4%) in 55 shifts of atoms at interfaces or defects (with the right sign in 50 of the 51 of 0.3 eV or more), 0.33 eV (12.1%) in 16 shifts between layers (with the right sign in 16 of the 16 of 0.3 eV or more) and 0.42 eV (42% of a typical shift of 1 eV) in 38 lines counted from another element's or from a metal's Fermi level. Our marks are 25% with nine right signs in ten for each of the first two groups, and 0.5 eV for the third. By those, the first misses. Without GeO₂'s values, whose miss led us to change Ge's PAW file, the first group was 0.29 eV (26.6%) off, and the first misses. 49 more measured values have no calculated one. A measured peak's assignment to a bonding is itself often inferred, and some were measured on another shell, as Ga's and Ge's 3d. As a test of the frozen core, HSE06's shifts between gas molecules were set against all-electron ΔSCF in PySCF: N 1s was, on average over 5 shifts, 0.07 eV (2%) off. Each value is a layer's mean, in one small model, and atoms of one bonding differ by a few tenths of an eV in a glass. The core is frozen but for the hole."}, {"for": ["75%: a vacancy of O, with N (built at O79), 5.3 Å into the amorphous Al₂O₃ from interface 1: N271, added, with bonds to four Al"], "about": "XPS binding energies by ΔSCF in VASP 6.6.1, with plane waves to 420 eV and PAW potentials, in the screened hybrid HSE06, the meta-GGA r²SCAN and the GGA PBEsol, each self-consistent. A binding energy is the total energy with one core electron taken from one atom, less the ground state's, with the atoms held. The valence electrons relax about the hole. The hole is spherical and has no spin, and the other core electrons are frozen, so there are no multiplets, spin–orbit splittings, satellites or widths. The structures were relaxed beforehand in our DFT code's HSE06. The runs have the one k-point (¼, ¼, ¼). The electron leaves the cell, and the hole's periodic images are removed by this study's own solution of Komsa and Pasquarello's model, with the layers' calculated optical permittivities. That leaves a lone hole at its nearest interface, with the thick layer on each side going on for ever, and with any layer of under 8.5 Å between them as it is. No layer has free carriers. The defect has the lowest form that a search found near its site, from starts that were built by rule or proposed by learned potentials. It's named as it was built, and its bonds show what it became. Only a few of the added and near atoms have a hole. Most near ones were picked for a bond to an added atom or for the largest change of their potential in our DFT code, so they aren't typical. Each charge has the spin that a search for lower electronic states found in our DFT code, and keeps it with the hole. Of the charges that stayed at the defect, those given are up to three that HSE06 has lowest as the Fermi level crosses the upper half of the gap of amorphous In₃GaZn₂O₈, with the one at its top, and the neutral one of a bare O vacancy. None under −4 was tried, and those over +4 only for some impurities and added protons. The defect's own images are removed by that model too, with static permittivities, and its cell is lined up with the clean stack at the far atoms. Each binding energy is calculated as a difference from the same line in a gas, and put on an absolute scale by the measured N 1s at 405.56 eV in NH₃ (as given in Huang, J. Chem. Theory Comput., 20, 7990, 2024). A shift uses no measured value. The valence edge of amorphous In₃GaZn₂O₈ is its bulk's, at the layer's middle in the clean stack, in each functional's own bands, and a crystal's includes spin–orbit coupling. Its distance from this cell's last filled level is our DFT code's, with r²SCAN's for PBEsol. A measurement from the Fermi level is higher by that level's height over the edge. Against measurements, this study's HSE06 values (r²SCAN's at metals) were off on average by 0.32 eV (28.4%) in 55 shifts of atoms at interfaces or defects (with the right sign in 50 of the 51 of 0.3 eV or more), 0.33 eV (12.1%) in 16 shifts between layers (with the right sign in 16 of the 16 of 0.3 eV or more) and 0.42 eV (42% of a typical shift of 1 eV) in 38 lines counted from another element's or from a metal's Fermi level. Our marks are 25% with nine right signs in ten for each of the first two groups, and 0.5 eV for the third. By those, the first misses. Without GeO₂'s values, whose miss led us to change Ge's PAW file, the first group was 0.29 eV (26.6%) off, and the first misses. 49 more measured values have no calculated one. A measured peak's assignment to a bonding is itself often inferred, and some were measured on another shell, as Ga's and Ge's 3d. As a test of the frozen core, HSE06's shifts between gas molecules were set against all-electron ΔSCF in PySCF: N 1s was, on average over 5 shifts, 0.07 eV (2%) off. Each value is a layer's mean, in one small model, and atoms of one bonding differ by a few tenths of an eV in a glass. The core is frozen but for the hole."}], "members": [{"member": "25%: a vacancy of O, with N (built at O79), 5.4 Å into the amorphous Al₂O₃ from interface 1: N271, added, with bonds to five Al", "note": "With the defect in charge −1, 6 bonds beyond the defect's own atoms have formed or broken, so the changes include a rearrangement of the stack.", "HSE06": 396.26, "r²SCAN": 396.12, "PBEsol": 396.31}, {"member": "75%: a vacancy of O, with N (built at O79), 5.3 Å into the amorphous Al₂O₃ from interface 1: N271, added, with bonds to four Al", "HSE06": 395.02, "r²SCAN": 394.9, "PBEsol": 395.13}], "agreement": {"margin": 0.1, "all methods": {"on_each_member's_sign": {"agree": 2, "disagree": 0}, "on_each_pair's_order": {"agree": 1, "disagree": 0}}, "r²SCAN against HSE06": {"on_each_member's_sign": {"agree": 2, "disagree": 0}, "on_each_pair's_order": {"agree": 1, "disagree": 0}, "mean_absolute_difference_as_percent_of_the_mean_size": 0.0, "mean_absolute_difference_in_changes_between_members_as_percent_of_their_mean_size": 1.6}, "PBEsol against HSE06": {"on_each_member's_sign": {"agree": 2, "disagree": 0}, "on_each_pair's_order": {"agree": 1, "disagree": 0}, "mean_difference": 0.08, "mean_absolute_difference_as_percent_of_the_mean_size": 0.0, "mean_absolute_difference_in_changes_between_members_as_percent_of_their_mean_size": 4.8}}}, {"quantity": "the change that the defect makes in an atom's O 1s binding energy, in eV, with the defect in charge −1", "methods_and_checks": [{"for": ["25%: a vacancy of O, with N (built at O79), 5.4 Å into the amorphous Al₂O₃ from interface 1: O217, 2.6 Å from the defect's centre, with bonds to three Al"], "about": "XPS binding energies by ΔSCF in VASP 6.6.1, with plane waves to 420 eV and PAW potentials, in the screened hybrid HSE06, the meta-GGA r²SCAN and the GGA PBEsol, each self-consistent. A binding energy is the total energy with one core electron taken from one atom, less the ground state's, with the atoms held. The valence electrons relax about the hole. The hole is spherical and has no spin, and the other core electrons are frozen, so there are no multiplets, spin–orbit splittings, satellites or widths. The structures were relaxed beforehand in our DFT code's HSE06. The runs have the one k-point (¼, ¼, ¼). The electron leaves the cell, and the hole's periodic images are removed by this study's own solution of Komsa and Pasquarello's model, with the layers' calculated optical permittivities. That leaves a lone hole at its nearest interface, with the thick layer on each side going on for ever, and with any layer of under 8.5 Å between them as it is. No layer has free carriers. The defect has the lowest form that a search found near its site, from starts that were built by rule or proposed by learned potentials. It's named as it was built, and its bonds show what it became. Only a few of the added and near atoms have a hole. Most near ones were picked for a bond to an added atom or for the largest change of their potential in our DFT code, so they aren't typical. Each charge has the spin that a search for lower electronic states found in our DFT code, and keeps it with the hole. Of the charges that stayed at the defect, those given are up to three that HSE06 has lowest as the Fermi level crosses the upper half of the gap of amorphous InGa₃Zn₂O₈, with the one at its top, and the neutral one of a bare O vacancy. None under −4 was tried, and those over +4 only for some impurities and added protons. The defect's own images are removed by that model too, with static permittivities, and its cell is lined up with the clean stack at the far atoms. Each binding energy is calculated as a difference from the same line in a gas, and put on an absolute scale by the measured O 1s at 539.9 eV in H₂O (as given in Huang, J. Chem. Theory Comput., 20, 7990, 2024). A shift uses no measured value. The valence edge of amorphous InGa₃Zn₂O₈ is its bulk's, at the layer's middle in the clean stack, in each functional's own bands, and a crystal's includes spin–orbit coupling. Its distance from this cell's last filled level is our DFT code's, with r²SCAN's for PBEsol. A measurement from the Fermi level is higher by that level's height over the edge. Against measurements, this study's HSE06 values (r²SCAN's at metals) were off on average by 0.32 eV (28.4%) in 55 shifts of atoms at interfaces or defects (with the right sign in 50 of the 51 of 0.3 eV or more), 0.33 eV (12.1%) in 16 shifts between layers (with the right sign in 16 of the 16 of 0.3 eV or more) and 0.42 eV (42% of a typical shift of 1 eV) in 38 lines counted from another element's or from a metal's Fermi level. Our marks are 25% with nine right signs in ten for each of the first two groups, and 0.5 eV for the third. By those, the first misses. Without GeO₂'s values, whose miss led us to change Ge's PAW file, the first group was 0.29 eV (26.6%) off, and the first misses. 49 more measured values have no calculated one. A measured peak's assignment to a bonding is itself often inferred, and some were measured on another shell, as Ga's and Ge's 3d. Of the shifts in the first two groups, O's 12 were 0.50 eV (32.1%) off. As a test of the frozen core, HSE06's shifts between gas molecules were set against all-electron ΔSCF in PySCF: O 1s was, on average over 15 shifts, 0.02 eV (1%) off. Each value is one atom's, in one small model, and atoms of one bonding differ by a few tenths of an eV in a glass. The core is frozen but for the hole."}, {"for": ["75%: a vacancy of O, with N (built at O79), 5.3 Å into the amorphous Al₂O₃ from interface 1: O205, 2.9 Å from the defect's centre, with bonds to three Al"], "about": "XPS binding energies by ΔSCF in VASP 6.6.1, with plane waves to 420 eV and PAW potentials, in the screened hybrid HSE06, the meta-GGA r²SCAN and the GGA PBEsol, each self-consistent. A binding energy is the total energy with one core electron taken from one atom, less the ground state's, with the atoms held. The valence electrons relax about the hole. The hole is spherical and has no spin, and the other core electrons are frozen, so there are no multiplets, spin–orbit splittings, satellites or widths. The structures were relaxed beforehand in our DFT code's HSE06. The runs have the one k-point (¼, ¼, ¼). The electron leaves the cell, and the hole's periodic images are removed by this study's own solution of Komsa and Pasquarello's model, with the layers' calculated optical permittivities. That leaves a lone hole at its nearest interface, with the thick layer on each side going on for ever, and with any layer of under 8.5 Å between them as it is. No layer has free carriers. The defect has the lowest form that a search found near its site, from starts that were built by rule or proposed by learned potentials. It's named as it was built, and its bonds show what it became. Only a few of the added and near atoms have a hole. Most near ones were picked for a bond to an added atom or for the largest change of their potential in our DFT code, so they aren't typical. Each charge has the spin that a search for lower electronic states found in our DFT code, and keeps it with the hole. Of the charges that stayed at the defect, those given are up to three that HSE06 has lowest as the Fermi level crosses the upper half of the gap of amorphous In₃GaZn₂O₈, with the one at its top, and the neutral one of a bare O vacancy. None under −4 was tried, and those over +4 only for some impurities and added protons. The defect's own images are removed by that model too, with static permittivities, and its cell is lined up with the clean stack at the far atoms. Each binding energy is calculated as a difference from the same line in a gas, and put on an absolute scale by the measured O 1s at 539.9 eV in H₂O (as given in Huang, J. Chem. Theory Comput., 20, 7990, 2024). A shift uses no measured value. The valence edge of amorphous In₃GaZn₂O₈ is its bulk's, at the layer's middle in the clean stack, in each functional's own bands, and a crystal's includes spin–orbit coupling. Its distance from this cell's last filled level is our DFT code's, with r²SCAN's for PBEsol. A measurement from the Fermi level is higher by that level's height over the edge. Against measurements, this study's HSE06 values (r²SCAN's at metals) were off on average by 0.32 eV (28.4%) in 55 shifts of atoms at interfaces or defects (with the right sign in 50 of the 51 of 0.3 eV or more), 0.33 eV (12.1%) in 16 shifts between layers (with the right sign in 16 of the 16 of 0.3 eV or more) and 0.42 eV (42% of a typical shift of 1 eV) in 38 lines counted from another element's or from a metal's Fermi level. Our marks are 25% with nine right signs in ten for each of the first two groups, and 0.5 eV for the third. By those, the first misses. Without GeO₂'s values, whose miss led us to change Ge's PAW file, the first group was 0.29 eV (26.6%) off, and the first misses. 49 more measured values have no calculated one. A measured peak's assignment to a bonding is itself often inferred, and some were measured on another shell, as Ga's and Ge's 3d. Of the shifts in the first two groups, O's 12 were 0.50 eV (32.1%) off. As a test of the frozen core, HSE06's shifts between gas molecules were set against all-electron ΔSCF in PySCF: O 1s was, on average over 15 shifts, 0.02 eV (1%) off. Each value is one atom's, in one small model, and atoms of one bonding differ by a few tenths of an eV in a glass. The core is frozen but for the hole."}], "members": [{"member": "25%: a vacancy of O, with N (built at O79), 5.4 Å into the amorphous Al₂O₃ from interface 1: O217, 2.6 Å from the defect's centre, with bonds to three Al", "note": "With the defect in charge −1, 6 bonds beyond the defect's own atoms have formed or broken, so the changes include a rearrangement of the stack.", "HSE06": -0.4, "r²SCAN": -0.39, "PBEsol": -0.38}, {"member": "75%: a vacancy of O, with N (built at O79), 5.3 Å into the amorphous Al₂O₃ from interface 1: O205, 2.9 Å from the defect's centre, with bonds to three Al", "HSE06": -0.52, "r²SCAN": -0.52, "PBEsol": -0.49}], "agreement": {"margin": 0.1, "all methods": {"on_each_member's_sign": {"agree": 2, "disagree": 0}, "on_each_pair's_order": {"agree": 1, "disagree": 0}}, "r²SCAN against HSE06": {"on_each_member's_sign": {"agree": 2, "disagree": 0}, "on_each_pair's_order": {"agree": 1, "disagree": 0}, "mean_difference": 0.005, "mean_absolute_difference_as_percent_of_the_mean_size": 1.1, "mean_absolute_difference_in_changes_between_members_as_percent_of_their_mean_size": 8.3}, "PBEsol against HSE06": {"on_each_member's_sign": {"agree": 2, "disagree": 0}, "on_each_pair's_order": {"agree": 1, "disagree": 0}, "mean_difference": 0.025, "mean_absolute_difference_as_percent_of_the_mean_size": 5.4, "mean_absolute_difference_in_changes_between_members_as_percent_of_their_mean_size": 8.3}}}]}